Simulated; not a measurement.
{"formula": "TlAsBr4", "space_group": "C2/c", "property": "orbital make-up of the electronic states", "method": {"name": "r²SCAN+rVV10, with Löwdin's projections of the states", "program": "our DFT code", "known_error": "In our tests on 61 crystals, our DFT code and VASP agreed within 0.05 eV on a centre and 1 point on a share nine times in ten, but another choice of orbitals often changes a share by 10 to 60% of itself, and typically moves a centre by 0.1 eV, or by 0.3 for an early metal's d and 0.7 for a metal's p."}, "notes": ["Our DFT code projects the states on free atoms' orbitals, made orthogonal by Löwdin's method, and our own script averages over energy, so counts and shares are approximate.", "A shell's centre is the mean energy of the middle 80% of its filled states, over all its element's atoms, and its marks are the means around their 10% and 90% points. Its count includes its share of the bonds, so a formally empty shell has one too.", "Energies are from the valence-band top, and states are counted down to −17 eV. A shell may have gaps between its marks, so its centre is a mean and needn't be a level. Weight in a distant band can pull a mark far out, and the centre too.", "The shares of the highest filled and the lowest empty state are means over any states that are degenerate with them. Those within 0.3 eV can differ, since a flatter band nearby can outweigh that state.", "The rest of the states lies in shells that aren't named, such as most elements' outer s, or in no orbital, as between the atoms.", "These states are calculated without spin–orbit coupling, which would split Br 4p and Tl 6p.", "The remaining notes are on the crystal's structure and ground state.", "Without spin–orbit coupling, the gap in r²SCAN+rVV10 of a halide of Tl or Pb is typically about 10% too narrow.", "With spin–orbit coupling a gap in r²SCAN+rVV10 is usually too narrow, so it needn't be nearer the real one than the gap without."], "caution": "The crystal's structure or ground state is in some doubt; see the notes after the results.", "structure": {"cell": {"a": 9.245, "b": 14.707, "c": 6.739, "beta": 121.92}, "sites": [["Tl", "4e", 0, 0.1077, 0.25], ["As", "4e", 0, 0.5856, 0.25], ["Br", "8f", 0.1491, 0.3001, 0.6695], ["Br", "8f", 0.235, 0.4409, 0.2005]], "relaxed_in": "r²SCAN+rVV10", "starting_structure": "a calculated one from the Alexandria database"}, "values": {"filled_shells": {"Tl 6s": {"electrons_per_atom": 2.0, "centre_eV": -3.69, "lower_mark_eV": -5.0, "upper_mark_eV": -0.6}, "Tl 6p": {"electrons_per_atom": 0.8, "centre_eV": null, "lower_mark_eV": null, "upper_mark_eV": -1.2}, "As 4s": {"electrons_per_atom": 1.9, "centre_eV": -9.88, "lower_mark_eV": -15.5, "upper_mark_eV": -1.4}, "As 4p": {"electrons_per_atom": 2.4, "centre_eV": null, "lower_mark_eV": null, "upper_mark_eV": -2.7}, "Br 4p": {"electrons_per_atom": 5.3, "centre_eV": -2.02, "lower_mark_eV": -4.4, "upper_mark_eV": -0.8}}, "shares_within_0.3_eV_of_the_valence_band_top_percent": {"Br 4p": 73, "Tl 6s": 13, "As 4s": 10, "As 4p": 2, "Tl 6p": 1, "the rest": 1}, "shares_within_0.3_eV_of_the_conduction_band_bottom_percent": {"As 4p": 43, "Tl 6p": 26, "Br 4p": 20, "the rest": 10}, "shares_of_the_highest_filled_state_percent": {"Br 4p": 71, "Tl 6s": 17, "As 4s": 10, "As 4p": 2, "the rest": 1}, "shares_of_the_lowest_empty_state_percent": {"As 4p": 43, "Tl 6p": 33, "Br 4p": 15, "the rest": 9}}, "ground_state": {"method": "r²SCAN+rVV10", "program": "our DFT code", "energy_above_hull_meV_per_atom": 34, "magnetic_order": "none"}, "notes_on_the_results": {"notes": ["Part of Tl 6p lies far down, among the s bands, which pull its lower mark down to −14.7 eV, and can pull its centre too, which comes out at −4.78 eV, so neither is given as a value.", "Part of As 4p lies far down, among the s bands, which pull its lower mark down to −12.1 eV, and can pull its centre too, which comes out at −4.61 eV, so neither is given as a value.", "The remaining notes are on the crystal's structure and ground state.", "The crystal's strongest bonds, judged by their lengths, formed layers before its relaxation, and now form a three-dimensional network."]}, "run_times": {"this_property": ["Our DFT code, r²SCAN+rVV10 single point with density of states (12 atoms, 5×5×5 k-mesh, 10×10×10 k-mesh for the density of states): 59 s on 16 vCPUs (Intel Xeon)."]}}